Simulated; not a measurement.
{"formula": "Sr6ZrO8", "space_group": "Fm-3m", "property": "point defect", "of": {"defect": "Al on Zr's site"}, "method": {"name": "r²SCAN supercell at one k-point, searched from several starting structures in PBEsol, corrected for its size, and set against HSE06's band edges", "program": "VASP 6.6.1, with our DFT code for the band edges and the permittivity, and pydefect 0.10.1 for the correction", "known_error": "Twenty-four acceptors' levels were 0.26 eV from measured ones on average, and mostly too deep, and localised holes were up to 0.8 eV too deep; formation energies were 0.5 eV off for Schottky and Frenkel pairs, nearly all in halides, and a like calculation of neutral oxygen vacancies was 0.8 eV off."}, "notes": ["Each charge's spin was chosen at a k-point that splits degenerate levels, and in PBEsol unless another came close there, so a higher one may be the true one. This Al has no valence electron left to give once the defect's charge is −1, so at +1 the further holes are on the host's atoms. Only the nearest neighbours are listed, so longer bonds may be left out. HSE06 often makes so wide a gap too narrow, by a few tenths of an eV or, in the widest, by over 2 eV, so levels may lie further from one edge or both than is given, and one just inside the true gap may be missed. The edges' error also passes into the formation energies of charged states, and of those with a shallow or localised carrier.", "The remaining notes are on the crystal's structure and ground state.", "The gap in r²SCAN is typically 20 to 30% too narrow, by our tests."], "caution": "Some of these results are doubtful; see the notes after them.", "values": {"host_band_gap_eV": 5.3, "stable_charges": [1, 0, -1], "further_charges_may_be_stable": true, "transition_levels": [{"charges": "+1/0", "above_valence_band_eV": null, "below_conduction_band_eV": null}, {"charges": "0/-1", "above_valence_band_eV": 1.64, "below_conduction_band_eV": 3.66, "kind": "hole localised at the defect"}], "formation_energy_with_fermi_level_at_valence_band_top_eV": {"+1": 1.81, "0": 2.5, "-1": 4.14}, "formation_energy_with_fermi_level_in_mid_gap_eV": 1.49, "growth_for_these_energies": {"favours_the_defect": "most", "chemical_potentials_from_elements_at_0_K_eV": {"Al": -7.09, "Zr": -9.81}, "in_equilibrium_with": ["the phases into which the crystal would decompose, in its place", "O₂ gas at 1000 K and 1 bar", "solid SrO from the Materials Project", "solid SrZrO₃ from the Materials Project", "solid Sr₁₀Al₆O₁₉ from the Materials Project"]}, "unpaired_electrons": {"+1": null, "0": 1, "-1": 0}, "capture_of_a_carrier": {"charge_before": 0, "captures": "electron", "zero_phonon_line_eV": 3.65, "relaxation_energy_eV": 1.27, "mean_phonon_energy_meV": 50, "huang_rhys_factor": 25.2, "classical_barrier_to_nonradiative_capture_eV": 1.13, "emission_peak_if_radiative_eV": 2.39, "emission_width_at_300_K_eV": 0.69}}, "structure": {"cell": {"a": 10.145}, "sites": [["Sr", "24d", 0, 0.25, 0.25], ["Zr", "4a", 0, 0, 0], ["O", "8c", 0.25, 0.25, 0.25], ["O", "24e", 0.211, 0, 0]], "relaxed_in": "r²SCAN", "starting_structure": "a calculated one from the Alexandria database"}, "ground_state": {"method": "r²SCAN", "program": "our DFT code", "energy_above_hull_meV_per_atom": 19, "magnetic_order": "none"}, "notes_on_the_results": {"notes": ["Charges from +3 to −1 were calculated, in a supercell of 60 atoms whose images lie 10.1 Å apart. There, at one mean-value k-point, away from Γ, VASP relaxed 18 defect structures with PBEsol, and then, with r²SCAN, the best at each charge that the defect held. A relaxation stops, often at its first step in the second functional, once it is predicted to gain under 4 meV more in the first or 8 meV in the second, and that gain is counted. One that runs out of steps may have up to 50 meV left. The size correction (after Kumagai and Oba) uses a static permittivity of 13.7.", "Aligned by the mean electrostatic potential, HSE06's valence-band top lies 0.74 eV below r²SCAN's, and its conduction-band bottom 0.24 eV above r²SCAN's, whose gap is 4.32 eV with the supercell's settings. Unless it is said below, a deep level stays put while those edges move, so its depth changes by that edge's shift.", "The level (+1/0) isn't settled, since if the localised hole comes out too deep, it comes out too near the valence band. The crossing (+1/−1) doesn't depend on that, and lies 1.17 eV above the valence-band top. At the level (0/−1) the hole is localised on a pair of O that were 2.91 Å apart. Its energy is taken from the orbital that it empties, in the distorted cell with that orbital filled, since r²SCAN would spread it out, and moves with the valence-band top from r²SCAN to HSE06.", "At a charge of −1, it has 6 O at 2.04 to 2.08 Å, where Zr had 6 O at 2.14 Å. At a charge of +1, it has 6 O at 1.85 to 2.04 Å, where Zr had 6 O at 2.14 Å, and lies 0.3 Å off the site, and 2 O atoms have moved 0.7 to 0.8 Å off their sites, and two O have formed a bond of 1.55 Å. At a charge of +2, with one unpaired electron and 51% of the atoms' spin on two O, it has 6 O at 1.83 to 2.01 Å, where Zr had 6 O at 2.14 Å, and lies 0.3 Å off the site, and 2 O atoms have moved 0.7 to 0.8 Å off their sites, and two O have formed a bond of 1.51 Å. At a charge of 0 the defect has the localised hole. It is shared by two O, which close from 2.91 to 2.47 Å and hold 45% of its orbital each.", "These energies put the crystal 19 meV per atom above its competing phases of other formulas, which is within the functional's error, so it is taken as level with them, which narrows the chemical potentials' range or fixes them.", "At a charge of 0 the defect can capture an electron from the conduction-band bottom, which frees 3.65 eV. The atoms then move, by 2.8 amu^½ Å in mass-weighted distance, and give 1.27 eV to phonons, so the emission peaks at 2.39 eV. Of that relaxation, 0.41 eV is the correction for the cell's size, mostly for the ions' polarisation beyond it. The motion and its forces are only those within the cell. By the forces that set off that motion, the phonons' mean energy is 50 meV, and so the Huang–Rhys factor is 25. That makes the band 0.59 eV wide at half its height in the cold, and 0.69 eV at 300 K. The two states' parabolas cross 1.1 eV up, which is the classical barrier to capture without light. Any error in HSE06's gap passes into these energies. Stiff modes rule the phonons' mean energy, so the Huang–Rhys factor is a lower bound. In our tests in GaN, this method's emission peaks were 0.15 to 0.9 eV too low.", "The spin isn't settled, since with two unpaired electrons the charge of +1 lies only about 0.07 eV higher than with none.", "These further numbers aren't settled. A state at a charge of +3 isn't counted, since this method can't put a further, loosely held hole on the same footing as the trapped first one. If it is counted, then by r²SCAN's own states, at +3, +2, +1, 0 and −1, without the trapped one, (+3/+2) lies 0.18 eV above the valence-band top.", "At a charge of +2 the last hole lies on the host, is repelled by the defect, and is bound by less than the valence-band top moves from r²SCAN to HSE06, so that charge isn't counted. By this method a hole also traps itself in the perfect crystal, by 0.62 eV, so no more than the rest of its depth binds it to the defect. Whether a charge more positive than +1 is stable isn't known, since that turns on an energy that this method can't give.", "These numbers aren't settled, and are only for information. With the Fermi level at the valence-band top, the formation energy came out at 1.15 eV at a charge of +2. Counted from the valence-band top, the runs put the level (+2/+1) at 0.66 eV and the level (+1/0) at 0.69 eV.", "O₂ is taken as no richer than at 1000 K and 1 bar, and all else is at 0 K. With the Fermi level less than 1.16 eV below the conduction-band bottom its energy is below zero, so it would form until it had pushed the Fermi level back."]}, "run_times": {"this_property": ["Our DFT code, r²SCAN single point (15 atoms, 4×4×4 k-mesh): 7 s on 4 vCPUs (Intel Xeon 6975P-C).", "Our DFT code, HSE06 single point with band energies (15 atoms, 3×3×3 k-mesh, bands at 1 k-point): 19 s on 16 vCPUs (AMD EPYC).", "Our DFT code, r²SCAN single point with band energies (15 atoms, 4×4×4 k-mesh, bands at 4 k-points): 6 s on 4 vCPUs (Intel Xeon).", "Our DFT code, r²SCAN DFPT Γ-point phonons, permittivity and Born charges with their ground state (15 atoms, 4×4×4 k-mesh, further k-points of its own for the field's response): 73 s on 4 vCPUs (AMD EPYC 9R45).", "pydefect, finite-size charge corrections, 26 runs: 2 s each on 4 vCPUs, summing to 52 s.", "Its runs, timed or not, include those on the perfect crystal, and any on an element, but not those behind its hull of competing phases."]}}